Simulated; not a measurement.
{"material": "amorphous SiO₂/largely crystalline HfO₂ with an oxide layer of 50% Nd and 50% Sc, at 3.6×10¹⁴ cations/cm²", "family": "thinner and thicker dipole layers between amorphous silica and largely crystalline hafnia", "design": {"dopant": "Sc", "codopant": "Nd", "share": 50, "cations": 4}, "added_cations_1e14_per_cm2": {"Nd": 1.81, "Sc": 1.81}, "method": "Learned potentials made this structure. NEP89 quenched the two films, and PET-MAD relaxed them, and then, with every mass set to 25 u, melted the middle of the stack at 5000 K, held it at 3200 K for 4.5 ps, cooled it to 1400 K in 9 ps and then to 100 K, and relaxed it. r²SCAN in our DFT code at 500 eV (PAW, Γ point, dipole correction) then relaxed it for up to 12 steps, towards 0.12 eV/Å. Atoms tagged 0 stayed where the potentials put them, and those tagged 2 moved as one body. The undoped stacks' and crystalline oxides' values were calculated beforehand in our DFT code, with the same PAW files. A threshold shift is the vacuum step of a blank, which is the same stack with a layer of HfO₂, less this stack's. The learned potential is poor for open 4f shells, so it melted La in place of Nd, and only the DFT relaxation tells the two apart. There Nd is trivalent, with its 4f electrons held in the core, so their levels are left out of the gap. The blank's layer has as many cations as this one. What HSE06 adds to the blank is taken from a blank with eight. No cell was tested for whether bonds still join the silica to the hafnia.", "check_against_measurements": "At this dose the method failed its check. With La, Al and Y, mean shifts from the blank were 0.165 V off, where predicting no shift gives 0.166, though the three came out in the measured order. From the stack with no layer, which wasn't the check's zero, they were 0.05 V off. The measured values were interpolated or scaled from other doses, and the other elements and quantities are unchecked at this one. No measured shift was compared for Nd. Measured with Sc alone, in other stacks: −0.05 V for a whole film of its oxide, with fixed charge taken out (Adachi et al., ECS Transactions 11(4), 157, 2007).", "limits": "There is no silicon channel, gate metal or fixed charge, and the layer was put at the interface by hand. The potentials have no explicit long-range electrostatics. PET-MAD's energies favour large dipoles more than r²SCAN's do, so it probably exaggerates differences between layers. The slab's free faces can set its gap. The melt's height is fixed by an assumed volume for each oxide, which the added thickness mostly repeats.", "note": "This is one small glass. Its step scatters from glass to glass by 0.6 to 1.2 V, depending on the layer, so only the mean of many is a prediction. A state's shares are as our DFT code divides it among the atoms, and another division would give other shares.", "caution": "Some of these results are doubtful; see the notes after them.", "zero_of_the_shifts": "The blank only adds HfO₂ to HfO₂, which should shift nothing, yet its vacuum step lies 0.21 ± 0.05 V from that of the stack with no layer, for an unknown cause. So the zero of these shifts is unsure by about that much, and those from the blank were mostly more negative than the measured ones.", "threshold_shift_of_all_cells_V": {"mean": -0.239, "standard_error": 0.07, "cells": 127, "mean_from_the_stack_with_no_layer": -0.028}, "r2SCAN": {"vacuum_step_hafnia_less_silica_eV": -1.339, "slab_gap_eV": 4.079, "highest_filled_state_shares": {"Si": 0.01, "O": 0.95, "Hf": 0.04, "Nd": 0.0, "Sc": 0.01}, "lowest_empty_state_shares": {"Si": 0.0, "O": 0.39, "Hf": 0.61, "Nd": 0.0, "Sc": 0.0}, "threshold_shift_V": 0.187, "largest_force_left_eV_per_angstrom": 0.212, "dopants": {"Nd": {"effective_coordination_number": 5.32, "oxygen_bond_angstrom": 2.398, "share_of_its_oxygens_on_Si": 0.73, "share_of_its_oxygens_on_Hf": 0.45}, "Sc": {"effective_coordination_number": 5.57, "oxygen_bond_angstrom": 2.112, "share_of_its_oxygens_on_Si": 0.62, "share_of_its_oxygens_on_Hf": 0.54}}, "Si_O_Si_bridges": 40, "oxygens_on_one_Si": 15, "O_O_bonds": 0}, "structure_from_the_learned_potentials": {"cell_angstrom": [10.5, 10.5, 28.0], "elements": "Si O O O O Si O Si O O O O O O O O Si O O O O Si Si O Si Si Si Si O O O O O O O O O Si O O O Si Si O O O Si O Si Si Si Si O O Si O O O O O O O Si Si O O Si Si O Si O O Hf O O O Hf O O Hf O Hf Hf Hf O O O Hf Hf Hf O O O O O O O O O O O Hf O Hf Hf O O O Hf Hf O Hf O Hf O O O O O Hf Hf O O O O O Hf O O O O Hf Hf O Hf O O O O O O O Hf Hf Nd O Nd O O O Sc O Sc O", "tags": "1111100110011010000000000111011101111111110010011001101101101011000000012121111111212112121212121221222211211111112122222122211122122111222212221111111111", "positions_angstrom": [[3.812, 0.821, 11.774], [8.622, 4.394, 11.387], [4.29, 2.262, 11.301], [10.287, 10.11, 12.216], [6.128, 9.801, 15.084], [8.188, 0.898, 6.932], [1.486, 5.811, 5.283], [4.626, 3.751, 11.815], [3.886, 4.882, 10.899], [5.612, 6.841, 7.279], [10.018, 4.666, 8.542], [8.367, 1.322, 11.424], [7.048, 6.268, 12.324], [2.063, 1.444, 7.903], [8.741, 9.242, 10.444], [3.98, 1.221, 5.954], [5.26, 0.381, 6.525], [0.76, 6.857, 7.598], [5.217, 0.581, 8.125], [10.128, 4.132, 6.036], [8.543, 2.496, 7.258], [6.962, 6.324, 8.078], [1.515, 7.2, 6.192], [6.756, 0.891, 6.12], [4.861, 9.972, 9.234], [2.302, 5.146, 11.108], [0.955, 2.264, 11.381], [1.308, 9.902, 11.591], [9.312, 0.175, 5.958], [6.215, 3.901, 11.536], [4.109, 3.84, 13.326], [1.086, 4.36, 14.1], [3.102, 7.544, 6.406], [8.62, 10.047, 15.192], [3.153, 1.014, 17.221], [3.93, 10.446, 10.426], [6.246, 9.423, 9.852], [0.28, 3.005, 14.347], [1.34, 9.974, 9.983], [0.375, 1.766, 9.913], [6.8, 5.644, 9.596], [7.351, 10.455, 14.24], [1.259, 4.335, 5.996], [4.125, 8.691, 8.541], [1.614, 5.835, 9.828], [7.865, 5.227, 7.212], [2.407, 1.551, 6.273], [3.694, 8.032, 16.988], [6.854, 5.949, 13.937], [0.943, 5.465, 8.419], [9.067, 4.085, 7.291], [7.708, 9.159, 9.217], [3.322, 2.863, 19.028], [0.387, 9.993, 7.822], [8.702, 10.295, 11.674], [2.03, 8.928, 12.579], [1.448, 0.438, 5.577], [2.047, 1.014, 11.842], [2.094, 9.455, 15.419], [7.754, 7.709, 8.511], [1.676, 3.651, 11.201], [8.077, 10.421, 8.277], [7.24, 5.152, 11.113], [1.435, 5.912, 13.914], [0.643, 8.482, 5.639], [5.111, 9.277, 6.2], [0.287, 9.986, 6.199], [4.492, 8.036, 7.084], [2.027, 2.975, 5.539], [0.948, 0.635, 8.823], [1.867, 4.512, 7.499], [0.154, 6.825, 14.085], [8.442, 9.76, 21.179], [7.838, 6.55, 15.044], [4.562, 9.753, 22.665], [8.592, 9.75, 19.045], [9.462, 1.072, 18.507], [4.316, 0.101, 13.06], [9.203, 3.146, 14.614], [9.863, 4.324, 18.534], [5.514, 2.588, 15.749], [5.024, 8.017, 18.549], [0.608, 0.998, 22.276], [2.473, 6.258, 17.135], [7.327, 1.011, 20.895], [5.88, 2.714, 18.577], [6.159, 6.205, 18.86], [5.859, 1.006, 22.289], [7.596, 6.297, 17.091], [3.2, 6.244, 21.185], [1.207, 7.693, 17.757], [1.753, 9.746, 22.703], [6.33, 7.871, 17.028], [4.562, 6.247, 22.666], [3.568, 4.372, 16.812], [1.754, 6.243, 22.703], [8.891, 8.05, 16.954], [7.007, 6.259, 22.717], [1.757, 2.744, 22.702], [1.114, 4.804, 17.572], [4.612, 4.503, 20.701], [0.61, 7.996, 22.28], [4.608, 1.001, 20.704], [0.609, 4.496, 22.279], [2.119, 2.816, 17.253], [3.544, 6.198, 18.902], [4.565, 2.755, 22.658], [8.647, 2.811, 19.17], [7.478, 2.895, 15.885], [9.946, 8.22, 18.565], [6.127, 4.868, 16.723], [2.278, 9.614, 17.379], [7.307, 1.565, 14.084], [5.025, 4.513, 18.531], [9.855, 1.01, 20.692], [0.41, 10.11, 17.993], [9.859, 8.004, 20.696], [4.612, 7.995, 20.707], [9.812, 9.759, 22.65], [5.859, 4.506, 22.291], [8.445, 6.259, 21.184], [3.441, 9.655, 19.096], [7.33, 8.007, 20.899], [7.008, 2.757, 22.711], [7.005, 9.757, 22.708], [5.853, 10.005, 18.275], [4.844, 4.319, 15.103], [8.124, 1.298, 17.026], [2.081, 0.996, 20.888], [9.813, 6.254, 22.658], [5.3, 6.306, 14.34], [8.443, 2.76, 21.18], [3.198, 9.747, 21.186], [0.468, 2.458, 18.289], [4.721, 1.129, 18.612], [9.038, 6.27, 18.883], [9.857, 4.508, 20.695], [2.086, 7.994, 20.895], [7.33, 4.513, 20.9], [2.082, 4.495, 20.889], [8.627, 4.385, 16.996], [9.815, 2.756, 22.652], [5.861, 8.003, 22.293], [3.198, 2.747, 21.181], [4.059, 8.654, 14.318], [2.084, 6.034, 12.42], [0.02, 8.936, 14.517], [0.072, 2.358, 12.754], [6.86, 4.281, 14.17], [2.548, 6.322, 15.064], [8.182, 2.877, 12.659], [1.144, 2.273, 15.499], [7.358, 9.579, 16.837], [7.717, 9.703, 12.825]]}, "structure_after_r2SCAN": {"cell_angstrom": [10.5, 10.5, 28.0], "elements": "Si O O O O Si O Si O O O O O O O O Si O O O O Si Si O Si Si Si Si O O O O O O O O O Si O O O Si Si O O O Si O Si Si Si Si O O Si O O O O O O O Si Si O O Si Si O Si O O Hf O O O Hf O O Hf O Hf Hf Hf O O O Hf Hf Hf O O O O O O O O O O O Hf O Hf Hf O O O Hf Hf O Hf O Hf O O O O O Hf Hf O O O O O Hf O O O O Hf Hf O Hf O O O O O O O Hf Hf Nd O Nd O O O Sc O Sc O", "tags": "1111100110011010000000000111011101111111110010011001101101101011000000012121111111212112121212121221222211211111112122222122211122122111222212221111111111", "positions_angstrom": [[3.79, 0.955, 11.674], [8.626, 4.563, 11.232], [4.305, 2.366, 11.13], [10.288, 10.133, 12.275], [5.978, 10.151, 14.88], [8.188, 0.898, 6.932], [1.486, 5.811, 5.283], [4.65, 3.836, 11.69], [3.976, 4.989, 10.751], [5.612, 6.841, 7.279], [10.018, 4.666, 8.542], [8.487, 1.338, 11.215], [6.984, 6.485, 12.132], [2.063, 1.444, 7.903], [8.779, 9.221, 10.421], [3.98, 1.221, 5.954], [5.26, 0.381, 6.525], [0.76, 6.857, 7.598], [5.217, 0.581, 8.125], [10.128, 4.132, 6.036], [8.543, 2.496, 7.258], [6.962, 6.324, 8.078], [1.515, 7.2, 6.192], [6.756, 0.891, 6.12], [4.861, 9.972, 9.234], [2.399, 5.242, 11.003], [0.992, 2.387, 11.25], [1.302, 9.978, 11.615], [9.312, 0.175, 5.958], [6.262, 3.991, 11.528], [4.053, 3.979, 13.163], [0.892, 4.75, 13.916], [3.102, 7.544, 6.406], [8.466, 10.507, 14.975], [2.882, 1.515, 16.941], [3.908, 10.501, 10.384], [6.251, 9.429, 9.855], [0.152, 3.349, 14.087], [1.274, 10.022, 10.006], [0.393, 1.85, 9.825], [6.708, 5.649, 9.54], [7.18, 10.768, 13.997], [1.259, 4.335, 5.996], [4.125, 8.691, 8.541], [1.648, 5.914, 9.766], [7.865, 5.227, 7.212], [2.407, 1.551, 6.273], [3.414, 8.533, 16.689], [6.651, 6.379, 13.74], [0.943, 5.465, 8.419], [9.067, 4.085, 7.291], [7.714, 9.157, 9.216], [2.979, 3.355, 18.762], [0.387, 9.993, 7.822], [8.751, 10.321, 11.602], [2.219, 9.018, 12.421], [1.448, 0.438, 5.577], [2.027, 1.131, 11.778], [1.671, 9.86, 15.144], [7.754, 7.709, 8.511], [1.781, 3.737, 11.091], [8.077, 10.421, 8.277], [7.217, 5.286, 11.044], [1.2, 6.297, 13.558], [0.643, 8.482, 5.639], [5.111, 9.277, 6.2], [0.287, 9.986, 6.199], [4.492, 8.036, 7.084], [2.027, 2.975, 5.539], [0.948, 0.635, 8.823], [1.867, 4.512, 7.499], [-0.118, 7.144, 13.42], [8.111, 10.268, 20.899], [7.586, 7.105, 14.824], [4.23, 10.261, 22.386], [8.298, 10.227, 18.761], [9.209, 1.56, 18.272], [4.3, 0.349, 13.002], [9.06, 3.449, 14.281], [9.521, 4.804, 18.241], [5.402, 3.063, 15.65], [4.704, 8.558, 18.302], [0.276, 1.507, 21.996], [2.163, 6.731, 16.846], [6.996, 1.519, 20.616], [5.545, 3.277, 18.403], [5.855, 6.74, 18.717], [5.527, 1.514, 22.01], [7.257, 6.79, 16.883], [2.868, 6.752, 20.905], [0.879, 8.179, 17.402], [1.421, 10.254, 22.424], [6.088, 8.404, 16.871], [4.23, 6.756, 22.387], [3.223, 4.835, 16.49], [1.422, 6.752, 22.424], [8.663, 8.522, 16.681], [6.675, 6.768, 22.438], [1.425, 3.253, 22.423], [0.783, 5.312, 17.301], [4.28, 5.012, 20.422], [0.278, 8.505, 22.001], [4.276, 1.509, 20.424], [0.277, 5.005, 22.0], [1.833, 3.319, 17.0], [3.205, 6.707, 18.628], [4.233, 3.264, 22.379], [8.336, 3.295, 18.894], [7.363, 3.235, 15.519], [9.681, 8.718, 18.32], [5.636, 5.619, 16.531], [1.98, 10.14, 17.048], [7.097, 1.881, 13.745], [4.706, 5.073, 18.303], [9.523, 1.519, 20.412], [0.133, 10.584, 17.76], [9.527, 8.513, 20.417], [4.28, 8.504, 20.427], [9.48, 10.268, 22.37], [5.527, 5.014, 22.012], [8.113, 6.768, 20.905], [3.127, 10.137, 18.811], [6.998, 8.516, 20.62], [6.676, 3.266, 22.432], [6.673, 10.266, 22.429], [5.556, 10.541, 18.036], [4.658, 4.724, 14.905], [7.891, 1.722, 16.784], [1.749, 1.504, 20.608], [9.482, 6.763, 22.378], [5.06, 6.724, 14.005], [8.111, 3.269, 20.901], [2.866, 10.255, 20.907], [0.149, 2.973, 18.001], [4.434, 1.668, 18.337], [8.716, 6.758, 18.594], [9.525, 5.016, 20.416], [1.754, 8.503, 20.615], [6.998, 5.021, 20.621], [1.75, 5.004, 20.61], [8.246, 4.824, 16.703], [9.484, 3.264, 22.372], [5.529, 8.512, 22.014], [2.866, 3.256, 20.902], [3.786, 8.94, 14.183], [2.163, 6.182, 12.264], [-0.417, 8.94, 14.652], [0.045, 2.58, 12.566], [6.665, 4.763, 14.147], [2.121, 6.907, 14.802], [8.233, 2.941, 12.319], [0.954, 2.641, 15.278], [7.114, 10.102, 16.631], [7.62, 9.882, 12.678]]}, "notes_on_the_results": {"known_limit": "Where our DFT code holds a lanthanide's 4f shell in the core, it uses pslibrary's PAW files with an added f projector. That projector was set by agreement with VASP, so a repeat in VASP isn't wholly independent. "}, "run_times": ["melt and quench of 2 cells with the learned potential PET-MAD, 64 runs (154 atoms): 2,997 to 4,966 s each on 4 vCPUs (AMD EPYC, Intel Xeon).", "r²SCAN relaxation in our DFT code, 128 runs (154 atoms): 98 to 805 s each on 16 vCPUs (AMD EPYC, Intel Xeon).", "HSE06 single point in our DFT code, 4 runs (154 atoms): 372 to 585 s each on 16 vCPUs (AMD EPYC)."]}